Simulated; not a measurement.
{"formula": "TiAl3", "space_group": "I4/mmm", "property": "electron–phonon coupling and superconductivity", "method": {"name": "Harmonic phonons and their coupling to the electrons by linear response in r²SCAN, without spin–orbit coupling, and then the isotropic Eliashberg equations, with an assumed μ* of 0.13, the conventional value (arXiv:cond-mat/9604124), which we take at the phonons' root mean square energy", "program": "dft", "known_error": "In our tests on 39 superconductors it gave 0.3 to 5.5 times the measured transition temperature, and typically 1.3 times, on 20 its λ was typically 1.5 times the value inferred from experiment, and a few metals that hardly superconduct, or don't, got transitions of up to 12 K."}, "notes": ["The mesh of phonons stands for a supercell 14 Å wide. The electrons' smearing of 0.4 eV, with which the phonons were calculated, can hide a weak charge-density wave.", "A transition temperature of zero means that none was found down to 0.1 K."], "caution": "The crystal's structure or ground state is in some doubt; see the notes after the results.", "structure": {"cell": {"a": 3.824, "c": 8.562}, "sites": [["Ti", "2a", 0, 0, 0], ["Al", "2b", 0, 0, 0.5], ["Al", "4d", 0, 0.5, 0.25]], "relaxed_in": "r²SCAN", "starting_structure": "a calculated one from the Materials Project"}, "values": {"electron_phonon_coupling_lambda": 0.17, "lambda_by_the_element_that_moves": {"Ti": 0.04, "Al": 0.13}, "three_lowest_branches_share_of_lambda_percent": 26, "most_strongly_coupled_share_of_the_zone_that_gives_half_of_lambda_percent": 42, "superconducting_temperature_K": 0.0, "superconducting_temperature_at_other_mu_star_K": {"0.10": 0, "0.16": 0}, "superconducting_temperature_anisotropic_K": 0.0, "sommerfeld_coefficient_with_phonon_enhancement_mJ_per_K2_per_mol_of_formula_units": 4.3, "states_of_both_spins_at_fermi_level_per_eV_per_atom": 0.39, "plasma_energy_eV": 4.4, "root_mean_square_fermi_speed_1e6_m_per_s": 0.54, "coupling_weighted_logarithmic_mean_phonon_energy_meV": 31, "coupling_weighted_root_mean_square_phonon_energy_meV": 34, "lambda_times_mean_square_phonon_energy_meV2": 190, "phonon_energy_below_which_half_of_lambda_lies_meV": 33, "highest_phonon_energy_meV": 48}, "ground_state": {"method": "r²SCAN", "program": "dft", "energy_above_hull_meV_per_atom": 9, "magnetic_order": "none"}, "notes_on_the_results": {"notes": ["With an eighth of the points on the mesh for the Fermi surface, λ comes out 2% higher. The full mesh's density of states is within 3% of the converged one. The phonons' own mesh wasn't refined. The phonons were calculated directly at only some of the wavevectors that would double the primitive cell, so an instability there could be missed. They are only interpolated at q = (0.5, 0, 0.5) in the reciprocal axes of the cell that is given.", "The remaining notes are on the crystal's structure and ground state.", "The crystal lies 9 meV per atom above another structure of this formula, in space group I4/mmm too but with its atoms arranged differently."]}, "run_times": {"this_property": ["r²SCAN single point (4 atoms, 147 k-points): 4 s on 4 vCPUs (AMD EPYC).", "r²SCAN relaxation (4 atoms, 600 k-points, 2 steps): 6 s on 4 vCPUs (AMD EPYC).", "r²SCAN relaxation (4 atoms, 3,456 k-points, 2 steps): 5 s on 16 vCPUs (AMD EPYC).", "r²SCAN DFPT electron–phonon coupling with its ground state, Boltzmann resistivity and Eliashberg equations (4 atoms, 864 k-points, 32-point q-mesh, 16,384-point fine k- and q-mesh): 37 min on 16 vCPUs (AMD EPYC).", "Together these used 9.8 vCPU-hours."]}}